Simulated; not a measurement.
{"material": "amorphous B₀.₇Al₀.₃O₁.₅ on GaN", "family": "amorphous insulators on GaN and silicon carbide", "design": {"channel": "GaN", "host": "B", "guest": "Al", "share": 0.3, "nitrogen": 0}, "what": "one periodic stack of amorphous B₀.₇Al₀.₃O₁.₅ and GaN(0001), with two interfaces", "formula": "Al16Ga120B38H18N120O90", "method": "Quenched from the melt with the learned potential PET-MAD, and partly relaxed in r²SCAN with the channel's inner planes held. The barriers use this stack's line-up, HSE06 edges for the channel, and dielectric-dependent PBE0 edges for the vibrating glass. The channel is two mirrored halves, whose backs are capped with hydrogen and face each other across a gap.", "check_against_measurements": {"summary": "Barriers for holes were compared with 18 photoemission values from three groups, mostly of simple oxides on GaN. A change of insulator within one group's values was 0.63 eV off, against 1.03 eV for predicting no change, but among the metal oxides alone it was hardly better than predicting no change. Barriers for electrons failed the same check (1.6 eV off, no better than no change), and oxynitrides, the interface's own dipole and the other properties are unchecked.", "properties": {"barrier for holes": {"bar": "missed, with an error in a change of 0.63 eV, where 0.5 was allowed and predicting no change gives 1.03", "least_change_taken_as_resolved": "0.65 eV"}}, "failed": {"barrier for electrons": "an error in a change of 1.63 eV, against a bar of 0.50 and 1.60 for predicting no change"}}, "known_limit": "Against 12 measured cases on GaN and SiC, ten of this method's conduction edges were within about 0.8 eV, as often high as low. MgO's was about 3 eV too low, and that of an oxide of Al and Ti 1.5 eV too high. So a change in the barrier for electrons between insulators was no better than predicting none.", "caveats": ["By our own rule, a cell is partly crystallised if its cations' strongest Bragg peak is over half a perfect crystal's. Glassy ones have 0.15 to 0.4 of it, and some lie between.", "The hybrid's gaps of these glasses can miss those of real films by about 2 eV either way. Silica's is 9.9 eV against a measured 8.9 (Afanas'ev and Stesmans, 2000), and MgO's barriers on GaN are 2.3 eV for holes and 0.1 for electrons, against a measured 1.2 and 2.8 (Supardan and colleagues, 2019)."], "quench_ps": 13.8, "partly_crystallised": false, "strongest_bragg_peak_of_the_cations": 0.168, "barriers_ev": {"electrons": 4.549, "holes": 1.538}, "r2scan_gap_at_one_k_point_ev": 1.351, "largest_force_left_ev_angstrom": 0.121, "structure_from_learned_potential": {"lattice_angstrom": [[9.567, 5.524, 0.0], [-9.567, 5.524, 0.0], [0.0, 0.0, 48.906]], "sites_fractional": [["Ga", 0.9992, 0.5003, 0.5745], ["Ga", 0.1623, 0.8263, 0.5731], ["Ga", 0.0035, 0.0012, 0.5736], ["Ga", 0.1608, 0.3209, 0.5744], ["Ga", 0.3297, 0.6621, 0.5706], ["Ga", 0.3325, 0.1659, 0.5708], ["Ga", 0.5083, 0.4913, 0.5735], ["Ga", 0.6613, 0.8303, 0.5725], ["Ga", 0.5016, 0.9984, 0.5714], ["Ga", 0.6606, 0.3414, 0.5718], ["Ga", 0.8316, 0.6689, 0.5729], ["Ga", 0.8211, 0.1725, 0.5776], ["N", 0.1617, 0.6627, 0.5593], ["N", 0.3305, 0.9948, 0.5614], ["N", 0.1629, 0.1602, 0.558], ["N", 0.334, 0.4908, 0.5628], ["N", 0.4972, 0.8301, 0.5587], ["N", 0.4937, 0.3262, 0.5571], ["N", 0.6639, 0.6657, 0.5598], ["N", 0.8325, 0.0048, 0.5642], ["N", 0.6648, 0.1742, 0.56], ["N", 0.8341, 0.5013, 0.5606], ["N", 0.9982, 0.8333, 0.5607], ["N", 0.9952, 0.3293, 0.563], ["Ga", 0.1653, 0.666, 0.52], ["Ga", 0.333, 0.9993, 0.5206], ["Ga", 0.1661, 0.166, 0.5194], ["Ga", 0.3336, 0.4975, 0.5213], ["Ga", 0.4998, 0.8329, 0.5196], ["Ga", 0.4995, 0.3327, 0.5187], ["Ga", 0.6661, 0.6662, 0.5202], ["Ga", 0.8338, 0.0017, 0.5217], ["Ga", 0.6675, 0.1683, 0.5203], ["Ga", 0.8339, 0.5001, 0.5206], ["Ga", 0.9998, 0.8335, 0.5205], ["Ga", 0.9989, 0.3324, 0.5217], ["N", 0.0, 0.5, 0.5075], ["N", 0.1667, 0.8333, 0.5075], ["N", 0.0, 0.0, 0.5075], ["N", 0.1667, 0.3333, 0.5075], ["N", 0.3333, 0.6667, 0.5075], ["N", 0.3333, 0.1667, 0.5075], ["N", 0.5, 0.5, 0.5075], ["N", 0.6667, 0.8333, 0.5075], ["N", 0.5, 0.0, 0.5075], ["N", 0.6667, 0.3333, 0.5075], ["N", 0.8333, 0.6667, 0.5075], ["N", 0.8333, 0.1667, 0.5075], ["Ga", 0.0, 0.5, 0.4675], ["Ga", 0.1667, 0.8333, 0.4675], ["Ga", 0.0, 0.0, 0.4675], ["Ga", 0.1667, 0.3333, 0.4675], ["Ga", 0.3333, 0.6667, 0.4675], ["Ga", 0.3333, 0.1667, 0.4675], ["Ga", 0.5, 0.5, 0.4675], ["Ga", 0.6667, 0.8333, 0.4675], ["Ga", 0.5, 0.0, 0.4675], ["Ga", 0.6667, 0.3333, 0.4675], ["Ga", 0.8333, 0.6667, 0.4675], ["Ga", 0.8333, 0.1667, 0.4675], ["N", 0.1667, 0.6667, 0.4544], ["N", 0.3333, 1.0, 0.4544], ["N", 0.1667, 0.1667, 0.4544], ["N", 0.3333, 0.5, 0.4544], ["N", 0.5, 0.8333, 0.4544], ["N", 0.5, 0.3333, 0.4544], ["N", 0.6667, 0.6667, 0.4544], ["N", 0.8333, 1.0, 0.4544], ["N", 0.6667, 0.1667, 0.4544], ["N", 0.8333, 0.5, 0.4544], ["N", 0.0, 0.8333, 0.4544], ["N", 1.0, 0.3333, 0.4544], ["Ga", 0.1667, 0.6667, 0.4144], ["Ga", 0.3333, 1.0, 0.4144], ["Ga", 0.1667, 0.1667, 0.4144], ["Ga", 0.3333, 0.5, 0.4144], ["Ga", 0.5, 0.8333, 0.4144], ["Ga", 0.5, 0.3333, 0.4144], ["Ga", 0.6667, 0.6667, 0.4144], ["Ga", 0.8333, 1.0, 0.4144], ["Ga", 0.6667, 0.1667, 0.4144], ["Ga", 0.8333, 0.5, 0.4144], ["Ga", 0.0, 0.8333, 0.4144], ["Ga", 1.0, 0.3333, 0.4144], ["N", 0.0, 0.5, 0.4013], ["N", 0.1667, 0.8333, 0.4013], ["N", 0.0, 0.0, 0.4013], ["N", 0.1667, 0.3333, 0.4013], ["N", 0.3333, 0.6667, 0.4013], ["N", 0.3333, 0.1667, 0.4013], ["N", 0.5, 0.5, 0.4013], ["N", 0.6667, 0.8333, 0.4013], ["N", 0.5, 0.0, 0.4013], ["N", 0.6667, 0.3333, 0.4013], ["N", 0.8333, 0.6667, 0.4013], ["N", 0.8333, 0.1667, 0.4013], ["Ga", 0.0, 0.5, 0.3613], ["Ga", 0.1667, 0.8333, 0.3613], ["Ga", 0.0, 0.0, 0.3613], ["Ga", 0.1667, 0.3333, 0.3613], ["Ga", 0.3333, 0.6667, 0.3613], ["Ga", 0.3333, 0.1667, 0.3613], ["Ga", 0.5, 0.5, 0.3613], ["Ga", 0.6667, 0.8333, 0.3613], ["Ga", 0.5, 0.0, 0.3613], ["Ga", 0.6667, 0.3333, 0.3613], ["Ga", 0.8333, 0.6667, 0.3613], ["Ga", 0.8333, 0.1667, 0.3613], ["N", 0.1667, 0.6667, 0.3482], ["N", 0.3333, 1.0, 0.3482], ["N", 0.1667, 0.1667, 0.3482], ["N", 0.3333, 0.5, 0.3482], ["N", 0.5, 0.8333, 0.3482], ["N", 0.5, 0.3333, 0.3482], ["N", 0.6667, 0.6667, 0.3482], ["N", 0.8333, 1.0, 0.3482], ["N", 0.6667, 0.1667, 0.3482], ["N", 0.8333, 0.5, 0.3482], ["N", 0.0, 0.8333, 0.3482], ["N", 1.0, 0.3333, 0.3482], ["H", 0.3333, 1.0, 0.3273], ["H", 0.1667, 0.1667, 0.3273], ["H", 0.3333, 0.5, 0.3273], ["H", 0.5, 0.8333, 0.3273], ["H", 0.6667, 0.6667, 0.3273], ["H", 0.6667, 0.1667, 0.3273], ["H", 0.8333, 0.5, 0.3273], ["H", 0.0, 0.8333, 0.3273], ["H", 1.0, 0.3333, 0.3273], ["Ga", 0.9942, 0.5059, 0.9991], ["Ga", 0.1665, 0.8363, 0.0031], ["Ga", 0.0002, 0.0014, 0.0014], ["Ga", 0.1632, 0.3391, 0.9994], ["Ga", 0.329, 0.6611, 0.001], ["Ga", 0.3355, 0.1697, 0.9997], ["Ga", 0.4983, 0.4937, 0.9999], ["Ga", 0.6699, 0.831, 0.9989], ["Ga", 0.4937, 0.9938, 0.0016], ["Ga", 0.6688, 0.3308, 0.9999], ["Ga", 0.8342, 0.6692, 0.0001], ["Ga", 0.8289, 0.159, 0.0008], ["N", 0.1637, 0.6635, 0.0136], ["N", 0.333, 0.0032, 0.0142], ["N", 0.167, 0.1728, 0.0118], ["N", 0.3316, 0.4974, 0.013], ["N", 0.4989, 0.8269, 0.0123], ["N", 0.5045, 0.3314, 0.0137], ["N", 0.6634, 0.6615, 0.0129], ["N", 0.8311, 0.998, 0.0146], ["N", 0.6632, 0.1619, 0.0131], ["N", 0.8287, 0.5005, 0.0134], ["N", 0.9997, 0.834, 0.0149], ["N", 0.9935, 0.3349, 0.0118], ["Ga", 0.1659, 0.6655, 0.0534], ["Ga", 0.3337, 0.0012, 0.0537], ["Ga", 0.167, 0.1676, 0.0526], ["Ga", 0.3334, 0.4994, 0.0531], ["Ga", 0.5008, 0.8323, 0.0529], ["Ga", 0.5012, 0.3333, 0.0531], ["Ga", 0.6663, 0.6659, 0.0527], ["Ga", 0.8326, 0.9993, 0.0536], ["Ga", 0.6664, 0.1665, 0.0531], ["Ga", 0.8325, 0.5003, 0.0532], ["Ga", 0.9994, 0.8332, 0.0539], ["Ga", 0.9991, 0.3337, 0.0526], ["N", 0.0, 0.5, 0.0662], ["N", 0.1667, 0.8333, 0.0662], ["N", 0.0, 0.0, 0.0662], ["N", 0.1667, 0.3333, 0.0662], ["N", 0.3333, 0.6667, 0.0662], ["N", 0.3333, 0.1667, 0.0662], ["N", 0.5, 0.5, 0.0662], ["N", 0.6667, 0.8333, 0.0662], ["N", 0.5, 0.0, 0.0662], ["N", 0.6667, 0.3333, 0.0662], ["N", 0.8333, 0.6667, 0.0662], ["N", 0.8333, 0.1667, 0.0662], ["Ga", 0.0, 0.5, 0.1062], ["Ga", 0.1667, 0.8333, 0.1062], ["Ga", 0.0, 0.0, 0.1062], ["Ga", 0.1667, 0.3333, 0.1062], ["Ga", 0.3333, 0.6667, 0.1062], ["Ga", 0.3333, 0.1667, 0.1062], ["Ga", 0.5, 0.5, 0.1062], ["Ga", 0.6667, 0.8333, 0.1062], ["Ga", 0.5, 0.0, 0.1062], ["Ga", 0.6667, 0.3333, 0.1062], ["Ga", 0.8333, 0.6667, 0.1062], ["Ga", 0.8333, 0.1667, 0.1062], ["N", 0.1667, 0.6667, 0.1193], ["N", 0.3333, 1.0, 0.1193], ["N", 0.1667, 0.1667, 0.1193], ["N", 0.3333, 0.5, 0.1193], ["N", 0.5, 0.8333, 0.1193], ["N", 0.5, 0.3333, 0.1193], ["N", 0.6667, 0.6667, 0.1193], ["N", 0.8333, 1.0, 0.1193], ["N", 0.6667, 0.1667, 0.1193], ["N", 0.8333, 0.5, 0.1193], ["N", 0.0, 0.8333, 0.1193], ["N", 1.0, 0.3333, 0.1193], ["Ga", 0.1667, 0.6667, 0.1593], ["Ga", 0.3333, 1.0, 0.1593], ["Ga", 0.1667, 0.1667, 0.1593], ["Ga", 0.3333, 0.5, 0.1593], ["Ga", 0.5, 0.8333, 0.1593], ["Ga", 0.5, 0.3333, 0.1593], ["Ga", 0.6667, 0.6667, 0.1593], ["Ga", 0.8333, 1.0, 0.1593], ["Ga", 0.6667, 0.1667, 0.1593], ["Ga", 0.8333, 0.5, 0.1593], ["Ga", 0.0, 0.8333, 0.1593], ["Ga", 1.0, 0.3333, 0.1593], ["N", 0.0, 0.5, 0.1724], ["N", 0.1667, 0.8333, 0.1724], ["N", 0.0, 0.0, 0.1724], ["N", 0.1667, 0.3333, 0.1724], ["N", 0.3333, 0.6667, 0.1724], ["N", 0.3333, 0.1667, 0.1724], ["N", 0.5, 0.5, 0.1724], ["N", 0.6667, 0.8333, 0.1724], ["N", 0.5, 0.0, 0.1724], ["N", 0.6667, 0.3333, 0.1724], ["N", 0.8333, 0.6667, 0.1724], ["N", 0.8333, 0.1667, 0.1724], ["Ga", 0.0, 0.5, 0.2124], ["Ga", 0.1667, 0.8333, 0.2124], ["Ga", 0.0, 0.0, 0.2124], ["Ga", 0.1667, 0.3333, 0.2124], ["Ga", 0.3333, 0.6667, 0.2124], ["Ga", 0.3333, 0.1667, 0.2124], ["Ga", 0.5, 0.5, 0.2124], ["Ga", 0.6667, 0.8333, 0.2124], ["Ga", 0.5, 0.0, 0.2124], ["Ga", 0.6667, 0.3333, 0.2124], ["Ga", 0.8333, 0.6667, 0.2124], ["Ga", 0.8333, 0.1667, 0.2124], ["N", 0.1667, 0.6667, 0.2255], ["N", 0.3333, 1.0, 0.2255], ["N", 0.1667, 0.1667, 0.2255], ["N", 0.3333, 0.5, 0.2255], ["N", 0.5, 0.8333, 0.2255], ["N", 0.5, 0.3333, 0.2255], ["N", 0.6667, 0.6667, 0.2255], ["N", 0.8333, 1.0, 0.2255], ["N", 0.6667, 0.1667, 0.2255], ["N", 0.8333, 0.5, 0.2255], ["N", 0.0, 0.8333, 0.2255], ["N", 1.0, 0.3333, 0.2255], ["H", 0.3333, 1.0, 0.2464], ["H", 0.1667, 0.1667, 0.2464], ["H", 0.3333, 0.5, 0.2464], ["H", 0.5, 0.8333, 0.2464], ["H", 0.6667, 0.6667, 0.2464], ["H", 0.6667, 0.1667, 0.2464], ["H", 0.8333, 0.5, 0.2464], ["H", 0.0, 0.8333, 0.2464], ["H", 1.0, 0.3333, 0.2464], ["O", 0.2407, 0.9996, 0.8004], ["Al", 0.347, 0.0798, 0.6741], ["B", 0.1247, 0.177, 0.9044], ["O", 0.4667, 0.45, 0.9638], ["Al", 0.6518, 0.1227, 0.9486], ["B", 0.8488, 0.4093, 0.9486], ["Al", 0.9019, 0.1219, 0.6583], ["O", 0.326, 0.2115, 0.6069], ["O", 0.9107, 0.7402, 0.7726], ["O", 0.2542, 0.1586, 0.6892], ["O", 0.7149, 0.3129, 0.9617], ["O", 0.9697, 0.9774, 0.9649], ["B", 0.188, 0.1584, 0.6119], ["O", 0.786, 0.3379, 0.6735], ["O", 0.6149, 0.0852, 0.915], ["O", 0.0715, 0.1612, 0.7145], ["Al", 0.6523, 0.3817, 0.6704], ["O", 0.5449, 0.8757, 0.7007], ["B", 0.7546, 0.5592, 0.8926], ["O", 0.2221, 0.1972, 0.7649], ["O", 0.1715, 0.4631, 0.8752], ["B", 0.44, 0.3265, 0.9519], ["B", 0.0719, 0.5616, 0.6852], ["B", 0.6885, 0.8966, 0.6302], ["O", 0.0978, 0.4525, 0.6879], ["O", 0.7357, 0.834, 0.7098], ["Al", 0.1755, 0.6648, 0.6306], ["Al", 0.4489, 0.7151, 0.6312], ["B", 0.3184, 0.1203, 0.8158], ["B", 0.518, 0.5314, 0.6945], ["O", 0.563, 0.0077, 0.606], ["O", 0.9575, 0.1924, 0.7649], ["O", 0.6448, 0.5559, 0.7397], ["O", 0.0234, 0.8529, 0.9205], ["O", 0.7497, 0.5004, 0.9196], ["O", 0.4662, 0.3513, 0.7594], ["B", 0.4767, 0.8975, 0.7701], ["O", 0.2398, 0.9808, 0.6476], ["O", 0.1365, 0.3853, 0.9612], ["O", 0.4012, 0.4094, 0.6968], ["O", 0.0255, 0.8004, 0.7293], ["O", 0.0351, 0.0927, 0.668], ["Al", 0.3247, 0.9708, 0.8579], ["B", 0.5224, 0.7053, 0.7674], ["O", 0.4945, 0.3322, 0.9263], ["O", 0.2146, 0.4797, 0.6456], ["O", 0.1516, 0.8111, 0.6125], ["O", 0.2018, 0.8942, 0.8879], ["O", 0.8459, 0.5692, 0.7177], ["B", 0.7474, 0.2141, 0.6893], ["O", 0.8949, 0.6475, 0.8165], ["O", 0.613, 0.1716, 0.8188], ["B", 0.9729, 0.7126, 0.7946], ["B", 0.8207, 0.1453, 0.7627], ["Al", 0.0668, 0.1416, 0.7494], ["O", 0.6152, 0.4461, 0.6008], ["B", 0.325, 0.4522, 0.6451], ["B", 0.4997, 0.9983, 0.9003], ["O", 0.2564, 0.8451, 0.8324], ["B", 0.5222, 0.4887, 0.7556], ["B", 0.6036, 0.4359, 0.9136], ["Al", 0.5407, 0.0179, 0.7194], ["O", 0.8143, 0.0112, 0.6299], ["B", 0.3504, 0.2612, 0.7753], ["O", 0.1051, 0.0051, 0.6117], ["B", 0.6069, 0.7924, 0.7008], ["O", 0.1825, 0.8301, 0.9663], ["O", 0.6479, 0.5202, 0.692], ["O", 0.8979, 0.3533, 0.9303], ["O", 0.5453, 0.9711, 0.7934], ["Al", 0.0279, 0.7334, 0.9437], ["O", 0.4814, 0.0161, 0.8742], ["O", 0.7947, 0.1267, 0.6835], ["O", 0.2281, 0.3107, 0.898], ["O", 0.7204, 0.8202, 0.9636], ["O", 0.4329, 0.7571, 0.7691], ["O", 0.748, 0.4683, 0.64], ["O", 0.4714, 0.266, 0.6695], ["B", 0.9665, 0.8289, 0.7515], ["O", 0.1125, 0.2235, 0.6077], ["O", 0.3114, 0.6738, 0.6069], ["O", 0.4631, 0.5613, 0.7657], ["O", 0.448, 0.5551, 0.6358], ["O", 0.1131, 0.7585, 0.7928], ["O", 0.8768, 0.7292, 0.963], ["O", 0.3848, 0.8802, 0.9138], ["B", 0.2071, 0.8673, 0.8091], ["O", 0.9497, 0.9468, 0.7503], ["Al", 0.3171, 0.8186, 0.9471], ["O", 0.98, 0.3065, 0.6488], ["O", 0.5938, 0.853, 0.6514], ["O", 0.2445, 0.7033, 0.8796], ["B", 0.7275, 0.5333, 0.6176], ["O", 0.3377, 0.7656, 0.6518], ["O", 0.7552, 0.1891, 0.7816], ["O", 0.5727, 0.0893, 0.6499], ["O", 0.6243, 0.7978, 0.6093], ["O", 0.8215, 0.6642, 0.6105], ["O", 0.654, 0.1927, 0.7093], ["O", 0.296, 0.325, 0.6544], ["Al", 0.9027, 0.5736, 0.8468], ["B", 0.2181, 0.4287, 0.8975], ["B", 0.0983, 0.4064, 0.6616], ["O", 0.0391, 0.5479, 0.8542], ["O", 0.0406, 0.583, 0.6587], ["B", 0.2326, 0.5137, 0.9475], ["O", 0.2998, 0.645, 0.9618], ["O", 0.8147, 0.1398, 0.9626], ["O", 0.1583, 0.7147, 0.9239], ["O", 0.7573, 0.2365, 0.6157], ["B", 0.1162, 0.9381, 0.9023], ["O", 0.5195, 0.6528, 0.6937], ["O", 0.8594, 0.6324, 0.8763], ["Al", 0.48, 0.9145, 0.6679], ["O", 0.0785, 0.6424, 0.7067], ["O", 0.6092, 0.5005, 0.8891], ["O", 0.4534, 0.965, 0.7497], ["B", 0.1491, 0.5745, 0.8694], ["B", 0.6293, 0.1133, 0.6246], ["O", 0.4908, 0.9771, 0.9638], ["O", 0.6617, 0.7879, 0.7661], ["B", 0.1111, 0.1333, 0.691], ["B", 0.9848, 0.6723, 0.7183], ["B", 0.2339, 0.7845, 0.8997], ["B", 0.3573, 0.2991, 0.6775], ["B", 0.6815, 0.2879, 0.8311], ["O", 0.0113, 0.1598, 0.9186], ["O", 0.3646, 0.1969, 0.9632], ["O", 0.3818, 0.2441, 0.8015], ["B", 0.1663, 0.9315, 0.6251], ["O", 0.4084, 0.9882, 0.6921], ["O", 0.3394, 0.1191, 0.8427], ["O", 0.7502, 0.3994, 0.8434], ["B", 0.6384, 0.1074, 0.796], ["O", 0.2556, 0.5148, 0.9209], ["O", 0.0097, 0.5143, 0.612], ["O", 0.1446, 0.0701, 0.8958], ["Al", 0.7722, 0.9054, 0.7425], ["B", 0.8552, 0.8484, 0.9615], ["Al", 0.8837, 0.4026, 0.6389], ["O", 0.9456, 0.5359, 0.962], ["B", 0.7164, 0.5518, 0.7184], ["Al", 0.9655, 0.2476, 0.9408], ["O", 0.7395, 0.0455, 0.7435]]}, "structure_after_r2scan": {"lattice_angstrom": [[9.567, 5.524, 0.0], [-9.567, 5.524, 0.0], [0.0, 0.0, 48.906]], "sites_fractional": [["Ga", 0.0019, 0.5028, 0.5752], ["Ga", 0.1652, 0.8298, 0.5733], ["Ga", 0.0057, 0.0036, 0.574], ["Ga", 0.1634, 0.324, 0.5746], ["Ga", 0.3312, 0.6638, 0.5715], ["Ga", 0.3352, 0.1687, 0.5704], ["Ga", 0.5094, 0.492, 0.5749], ["Ga", 0.6638, 0.8323, 0.5728], ["Ga", 0.5044, 0.0012, 0.5718], ["Ga", 0.663, 0.3428, 0.5721], ["Ga", 0.8332, 0.6695, 0.5734], ["Ga", 0.8242, 0.1767, 0.5784], ["N", 0.1642, 0.6657, 0.5596], ["N", 0.333, 0.9972, 0.5612], ["N", 0.1642, 0.1623, 0.5581], ["N", 0.3361, 0.4933, 0.5629], ["N", 0.4989, 0.8319, 0.5591], ["N", 0.497, 0.33, 0.5572], ["N", 0.6652, 0.6663, 0.5603], ["N", 0.8346, 0.0073, 0.5643], ["N", 0.6674, 0.176, 0.5601], ["N", 0.8368, 0.5031, 0.5606], ["N", 0.0003, 0.8353, 0.5611], ["N", 0.9981, 0.3322, 0.563], ["Ga", 0.1655, 0.6662, 0.5203], ["Ga", 0.3333, 0.9994, 0.5207], ["Ga", 0.166, 0.1662, 0.5196], ["Ga", 0.3342, 0.4979, 0.5216], ["Ga", 0.4999, 0.833, 0.52], ["Ga", 0.5, 0.3334, 0.5189], ["Ga", 0.666, 0.666, 0.5207], ["Ga", 0.8341, 0.0023, 0.522], ["Ga", 0.6678, 0.1687, 0.5206], ["Ga", 0.8343, 0.5004, 0.5208], ["Ga", 0.9999, 0.8337, 0.5208], ["Ga", 0.9991, 0.3328, 0.522], ["N", 0.0, 0.5, 0.5075], ["N", 0.1667, 0.8333, 0.5075], ["N", 0.0, 0.0, 0.5075], ["N", 0.1667, 0.3333, 0.5075], ["N", 0.3333, 0.6667, 0.5075], ["N", 0.3333, 0.1667, 0.5075], ["N", 0.5, 0.5, 0.5075], ["N", 0.6667, 0.8333, 0.5075], ["N", 0.5, 0.0, 0.5075], ["N", 0.6667, 0.3333, 0.5075], ["N", 0.8333, 0.6667, 0.5075], ["N", 0.8333, 0.1667, 0.5075], ["Ga", 0.0, 0.5, 0.4675], ["Ga", 0.1667, 0.8333, 0.4675], ["Ga", 0.0, 0.0, 0.4675], ["Ga", 0.1667, 0.3333, 0.4675], ["Ga", 0.3333, 0.6667, 0.4675], ["Ga", 0.3333, 0.1667, 0.4675], ["Ga", 0.5, 0.5, 0.4675], ["Ga", 0.6667, 0.8333, 0.4675], ["Ga", 0.5, 0.0, 0.4675], ["Ga", 0.6667, 0.3333, 0.4675], ["Ga", 0.8333, 0.6667, 0.4675], ["Ga", 0.8333, 0.1667, 0.4675], ["N", 0.1667, 0.6667, 0.4544], ["N", 0.3333, 1.0, 0.4544], ["N", 0.1667, 0.1667, 0.4544], ["N", 0.3333, 0.5, 0.4544], ["N", 0.5, 0.8333, 0.4544], ["N", 0.5, 0.3333, 0.4544], ["N", 0.6667, 0.6667, 0.4544], ["N", 0.8333, 1.0, 0.4544], ["N", 0.6667, 0.1667, 0.4544], ["N", 0.8333, 0.5, 0.4544], ["N", 0.0, 0.8333, 0.4544], ["N", 1.0, 0.3333, 0.4544], ["Ga", 0.1667, 0.6667, 0.4144], ["Ga", 0.3333, 1.0, 0.4144], ["Ga", 0.1667, 0.1667, 0.4144], ["Ga", 0.3333, 0.5, 0.4144], ["Ga", 0.5, 0.8333, 0.4144], ["Ga", 0.5, 0.3333, 0.4144], ["Ga", 0.6667, 0.6667, 0.4144], ["Ga", 0.8333, 1.0, 0.4144], ["Ga", 0.6667, 0.1667, 0.4144], ["Ga", 0.8333, 0.5, 0.4144], ["Ga", 0.0, 0.8333, 0.4144], ["Ga", 1.0, 0.3333, 0.4144], ["N", 0.0, 0.5, 0.4013], ["N", 0.1667, 0.8333, 0.4013], ["N", 0.0, 0.0, 0.4013], ["N", 0.1667, 0.3333, 0.4013], ["N", 0.3333, 0.6667, 0.4013], ["N", 0.3333, 0.1667, 0.4013], ["N", 0.5, 0.5, 0.4013], ["N", 0.6667, 0.8333, 0.4013], ["N", 0.5, 0.0, 0.4013], ["N", 0.6667, 0.3333, 0.4013], ["N", 0.8333, 0.6667, 0.4013], ["N", 0.8333, 0.1667, 0.4013], ["Ga", 0.0, 0.5, 0.3613], ["Ga", 0.1667, 0.8333, 0.3613], ["Ga", 0.0, 0.0, 0.3613], ["Ga", 0.1667, 0.3333, 0.3613], ["Ga", 0.3333, 0.6667, 0.3613], ["Ga", 0.3333, 0.1667, 0.3613], ["Ga", 0.5, 0.5, 0.3613], ["Ga", 0.6667, 0.8333, 0.3613], ["Ga", 0.5, 0.0, 0.3613], ["Ga", 0.6667, 0.3333, 0.3613], ["Ga", 0.8333, 0.6667, 0.3613], ["Ga", 0.8333, 0.1667, 0.3613], ["N", 0.1667, 0.6667, 0.3482], ["N", 0.3333, 1.0, 0.3482], ["N", 0.1667, 0.1667, 0.3482], ["N", 0.3333, 0.5, 0.3482], ["N", 0.5, 0.8333, 0.3482], ["N", 0.5, 0.3333, 0.3482], ["N", 0.6667, 0.6667, 0.3482], ["N", 0.8333, 1.0, 0.3482], ["N", 0.6667, 0.1667, 0.3482], ["N", 0.8333, 0.5, 0.3482], ["N", 0.0, 0.8333, 0.3482], ["N", 1.0, 0.3333, 0.3482], ["H", 0.3333, 1.0, 0.3273], ["H", 0.1667, 0.1667, 0.3273], ["H", 0.3333, 0.5, 0.3273], ["H", 0.5, 0.8333, 0.3273], ["H", 0.6667, 0.6667, 0.3273], ["H", 0.6667, 0.1667, 0.3273], ["H", 0.8333, 0.5, 0.3273], ["H", 0.0, 0.8333, 0.3273], ["H", 1.0, 0.3333, 0.3273], ["Ga", 0.9968, 0.5073, 0.9979], ["Ga", 0.1697, 0.8383, 0.003], ["Ga", 0.0033, 0.003, 0.0012], ["Ga", 0.1664, 0.3421, 0.9994], ["Ga", 0.3324, 0.6642, 0.0014], ["Ga", 0.3394, 0.1727, 0.9992], ["Ga", 0.5018, 0.4961, 0.0001], ["Ga", 0.6733, 0.8332, 0.9988], ["Ga", 0.4979, 0.9969, 0.0016], ["Ga", 0.6732, 0.3332, 0.9993], ["Ga", 0.8369, 0.6709, 0.0001], ["Ga", 0.8332, 0.1618, 0.0008], ["N", 0.1655, 0.6647, 0.0135], ["N", 0.3364, 0.006, 0.014], ["N", 0.1703, 0.175, 0.0115], ["N", 0.335, 0.4997, 0.0131], ["N", 0.5026, 0.8298, 0.0125], ["N", 0.508, 0.3335, 0.0136], ["N", 0.6666, 0.6638, 0.013], ["N", 0.8345, 1.0, 0.0145], ["N", 0.667, 0.1644, 0.0132], ["N", 0.8327, 0.5028, 0.013], ["N", 0.0029, 0.836, 0.0148], ["N", 0.9969, 0.3377, 0.0118], ["Ga", 0.1656, 0.6654, 0.0532], ["Ga", 0.334, 0.0016, 0.0535], ["Ga", 0.1674, 0.1679, 0.0524], ["Ga", 0.3338, 0.4996, 0.0531], ["Ga", 0.5013, 0.8327, 0.0528], ["Ga", 0.5017, 0.3334, 0.0529], ["Ga", 0.6667, 0.6662, 0.0527], ["Ga", 0.833, 0.9996, 0.0535], ["Ga", 0.6668, 0.1669, 0.053], ["Ga", 0.833, 0.5005, 0.0528], ["Ga", 0.9998, 0.8334, 0.0538], ["Ga", 0.9994, 0.3344, 0.0524], ["N", 0.0, 0.5, 0.0662], ["N", 0.1667, 0.8333, 0.0662], ["N", 0.0, 0.0, 0.0662], ["N", 0.1667, 0.3333, 0.0662], ["N", 0.3333, 0.6667, 0.0662], ["N", 0.3333, 0.1667, 0.0662], ["N", 0.5, 0.5, 0.0662], ["N", 0.6667, 0.8333, 0.0662], ["N", 0.5, 0.0, 0.0662], ["N", 0.6667, 0.3333, 0.0662], ["N", 0.8333, 0.6667, 0.0662], ["N", 0.8333, 0.1667, 0.0662], ["Ga", 0.0, 0.5, 0.1062], ["Ga", 0.1667, 0.8333, 0.1062], ["Ga", 0.0, 0.0, 0.1062], ["Ga", 0.1667, 0.3333, 0.1062], ["Ga", 0.3333, 0.6667, 0.1062], ["Ga", 0.3333, 0.1667, 0.1062], ["Ga", 0.5, 0.5, 0.1062], ["Ga", 0.6667, 0.8333, 0.1062], ["Ga", 0.5, 0.0, 0.1062], ["Ga", 0.6667, 0.3333, 0.1062], ["Ga", 0.8333, 0.6667, 0.1062], ["Ga", 0.8333, 0.1667, 0.1062], ["N", 0.1667, 0.6667, 0.1193], ["N", 0.3333, 1.0, 0.1193], ["N", 0.1667, 0.1667, 0.1193], ["N", 0.3333, 0.5, 0.1193], ["N", 0.5, 0.8333, 0.1193], ["N", 0.5, 0.3333, 0.1193], ["N", 0.6667, 0.6667, 0.1193], ["N", 0.8333, 1.0, 0.1193], ["N", 0.6667, 0.1667, 0.1193], ["N", 0.8333, 0.5, 0.1193], ["N", 0.0, 0.8333, 0.1193], ["N", 1.0, 0.3333, 0.1193], ["Ga", 0.1667, 0.6667, 0.1593], ["Ga", 0.3333, 1.0, 0.1593], ["Ga", 0.1667, 0.1667, 0.1593], ["Ga", 0.3333, 0.5, 0.1593], ["Ga", 0.5, 0.8333, 0.1593], ["Ga", 0.5, 0.3333, 0.1593], ["Ga", 0.6667, 0.6667, 0.1593], ["Ga", 0.8333, 1.0, 0.1593], ["Ga", 0.6667, 0.1667, 0.1593], ["Ga", 0.8333, 0.5, 0.1593], ["Ga", 0.0, 0.8333, 0.1593], ["Ga", 1.0, 0.3333, 0.1593], ["N", 0.0, 0.5, 0.1724], ["N", 0.1667, 0.8333, 0.1724], ["N", 0.0, 0.0, 0.1724], ["N", 0.1667, 0.3333, 0.1724], ["N", 0.3333, 0.6667, 0.1724], ["N", 0.3333, 0.1667, 0.1724], ["N", 0.5, 0.5, 0.1724], ["N", 0.6667, 0.8333, 0.1724], ["N", 0.5, 0.0, 0.1724], ["N", 0.6667, 0.3333, 0.1724], ["N", 0.8333, 0.6667, 0.1724], ["N", 0.8333, 0.1667, 0.1724], ["Ga", 0.0, 0.5, 0.2124], ["Ga", 0.1667, 0.8333, 0.2124], ["Ga", 0.0, 0.0, 0.2124], ["Ga", 0.1667, 0.3333, 0.2124], ["Ga", 0.3333, 0.6667, 0.2124], ["Ga", 0.3333, 0.1667, 0.2124], ["Ga", 0.5, 0.5, 0.2124], ["Ga", 0.6667, 0.8333, 0.2124], ["Ga", 0.5, 0.0, 0.2124], ["Ga", 0.6667, 0.3333, 0.2124], ["Ga", 0.8333, 0.6667, 0.2124], ["Ga", 0.8333, 0.1667, 0.2124], ["N", 0.1667, 0.6667, 0.2255], ["N", 0.3333, 1.0, 0.2255], ["N", 0.1667, 0.1667, 0.2255], ["N", 0.3333, 0.5, 0.2255], ["N", 0.5, 0.8333, 0.2255], ["N", 0.5, 0.3333, 0.2255], ["N", 0.6667, 0.6667, 0.2255], ["N", 0.8333, 1.0, 0.2255], ["N", 0.6667, 0.1667, 0.2255], ["N", 0.8333, 0.5, 0.2255], ["N", 0.0, 0.8333, 0.2255], ["N", 1.0, 0.3333, 0.2255], ["H", 0.3333, 1.0, 0.2464], ["H", 0.1667, 0.1667, 0.2464], ["H", 0.3333, 0.5, 0.2464], ["H", 0.5, 0.8333, 0.2464], ["H", 0.6667, 0.6667, 0.2464], ["H", 0.6667, 0.1667, 0.2464], ["H", 0.8333, 0.5, 0.2464], ["H", 0.0, 0.8333, 0.2464], ["H", 1.0, 0.3333, 0.2464], ["O", 0.2744, 0.0339, 0.8017], ["Al", 0.3566, 0.0806, 0.6756], ["B", 0.1401, 0.1815, 0.9073], ["O", 0.4764, 0.4568, 0.9637], ["Al", 0.6615, 0.131, 0.9492], ["B", 0.8482, 0.4222, 0.9446], ["Al", 0.9148, 0.1323, 0.6586], ["O", 0.3335, 0.218, 0.606], ["O", 0.9189, 0.7477, 0.7766], ["O", 0.2631, 0.1607, 0.6898], ["O", 0.7175, 0.3149, 0.9618], ["O", 0.9758, 0.9775, 0.9647], ["B", 0.1975, 0.1677, 0.6125], ["O", 0.7981, 0.3439, 0.6747], ["O", 0.624, 0.0974, 0.9155], ["O", 0.0783, 0.1565, 0.7158], ["Al", 0.6627, 0.3843, 0.6722], ["O", 0.5566, 0.8777, 0.7013], ["B", 0.804, 0.5315, 0.8939], ["O", 0.2111, 0.2144, 0.7686], ["O", 0.2272, 0.4773, 0.8756], ["B", 0.4531, 0.3344, 0.9521], ["B", 0.0773, 0.5795, 0.6863], ["B", 0.6949, 0.8981, 0.6311], ["O", 0.0976, 0.4687, 0.6908], ["O", 0.7342, 0.8236, 0.7149], ["Al", 0.1821, 0.6797, 0.6311], ["Al", 0.451, 0.7144, 0.6319], ["B", 0.3245, 0.1491, 0.8191], ["B", 0.5253, 0.5319, 0.6949], ["O", 0.5613, 0.0124, 0.6067], ["O", 0.9425, 0.1938, 0.7629], ["O", 0.6428, 0.5506, 0.7417], ["O", 0.0206, 0.8413, 0.9203], ["O", 0.7813, 0.4849, 0.9239], ["O", 0.4565, 0.3502, 0.7614], ["B", 0.4678, 0.8966, 0.7703], ["O", 0.2514, 0.9885, 0.6481], ["O", 0.1442, 0.3936, 0.9617], ["O", 0.4062, 0.4113, 0.6959], ["O", 0.026, 0.8119, 0.7325], ["O", 0.0477, 0.103, 0.6683], ["Al", 0.3268, 0.9928, 0.8601], ["B", 0.5225, 0.7077, 0.7701], ["O", 0.5178, 0.344, 0.9271], ["O", 0.2374, 0.4832, 0.6534], ["O", 0.1599, 0.8207, 0.6126], ["O", 0.2071, 0.8947, 0.889], ["O", 0.8523, 0.5794, 0.7205], ["B", 0.7604, 0.2195, 0.6906], ["O", 0.9331, 0.6507, 0.8189], ["O", 0.6104, 0.1759, 0.8197], ["B", 0.9969, 0.7275, 0.7967], ["B", 0.8054, 0.1434, 0.7621], ["Al", 0.0615, 0.1463, 0.7508], ["O", 0.6219, 0.4444, 0.6013], ["B", 0.3365, 0.4492, 0.6454], ["B", 0.5071, 0.0125, 0.901], ["O", 0.2577, 0.8668, 0.8347], ["B", 0.52, 0.4882, 0.7574], ["B", 0.6355, 0.4274, 0.9148], ["Al", 0.5547, 0.0197, 0.7212], ["O", 0.8201, 0.0147, 0.6312], ["B", 0.34, 0.2765, 0.7787], ["O", 0.1139, 0.0139, 0.6126], ["B", 0.6127, 0.7902, 0.703], ["O", 0.1909, 0.8344, 0.9663], ["O", 0.6541, 0.5207, 0.6939], ["O", 0.9033, 0.3558, 0.9296], ["O", 0.5285, 0.9718, 0.7942], ["Al", 0.0367, 0.7309, 0.9442], ["O", 0.4857, 0.0379, 0.8754], ["O", 0.8118, 0.1354, 0.6847], ["O", 0.2522, 0.3127, 0.9021], ["O", 0.7259, 0.8232, 0.9637], ["O", 0.4318, 0.7582, 0.7697], ["O", 0.7542, 0.4702, 0.6411], ["O", 0.4835, 0.2655, 0.6712], ["B", 0.9689, 0.8367, 0.7553], ["O", 0.1229, 0.2339, 0.6085], ["O", 0.3104, 0.6715, 0.6078], ["O", 0.4643, 0.5648, 0.767], ["O", 0.4492, 0.5516, 0.6322], ["O", 0.1381, 0.797, 0.792], ["O", 0.8808, 0.7295, 0.9632], ["O", 0.3964, 0.8898, 0.914], ["B", 0.2273, 0.8986, 0.8103], ["O", 0.9474, 0.9523, 0.7546], ["Al", 0.3285, 0.825, 0.9472], ["O", 0.997, 0.321, 0.6507], ["O", 0.5989, 0.8495, 0.652], ["O", 0.2637, 0.7094, 0.8801], ["B", 0.733, 0.5326, 0.6184], ["O", 0.346, 0.7733, 0.6519], ["O", 0.7401, 0.1865, 0.7811], ["O", 0.5912, 0.0918, 0.6511], ["O", 0.6298, 0.8037, 0.6095], ["O", 0.8259, 0.6636, 0.6109], ["O", 0.6653, 0.1961, 0.7102], ["O", 0.3169, 0.322, 0.6525], ["Al", 0.9548, 0.5652, 0.8459], ["B", 0.252, 0.4359, 0.8995], ["B", 0.1111, 0.4177, 0.6658], ["O", 0.0961, 0.5439, 0.8489], ["O", 0.0511, 0.5952, 0.6588], ["B", 0.246, 0.5206, 0.9485], ["O", 0.3108, 0.6519, 0.9625], ["O", 0.8234, 0.1453, 0.9627], ["O", 0.1719, 0.7178, 0.9242], ["O", 0.768, 0.2366, 0.6157], ["B", 0.1202, 0.9343, 0.9039], ["O", 0.5282, 0.6541, 0.6934], ["O", 0.9171, 0.5953, 0.8798], ["Al", 0.4917, 0.9174, 0.669], ["O", 0.0832, 0.6681, 0.706], ["O", 0.6631, 0.4795, 0.8887], ["O", 0.4476, 0.962, 0.7492], ["B", 0.194, 0.58, 0.8681], ["B", 0.6386, 0.1155, 0.6252], ["O", 0.4994, 0.9822, 0.9639], ["O", 0.6623, 0.7914, 0.7714], ["B", 0.1205, 0.1358, 0.6919], ["B", 0.9889, 0.6877, 0.7202], ["B", 0.2463, 0.7876, 0.8999], ["B", 0.3677, 0.2985, 0.6774], ["B", 0.7071, 0.2858, 0.8311], ["O", 0.0247, 0.171, 0.9194], ["O", 0.3744, 0.2038, 0.9627], ["O", 0.3704, 0.274, 0.8058], ["B", 0.1763, 0.9417, 0.6258], ["O", 0.421, 0.9908, 0.6928], ["O", 0.332, 0.1395, 0.8463], ["O", 0.8023, 0.3898, 0.8422], ["B", 0.6249, 0.1062, 0.7963], ["O", 0.2797, 0.5223, 0.9225], ["O", 0.0158, 0.5208, 0.6125], ["O", 0.1553, 0.0701, 0.8996], ["Al", 0.7683, 0.9029, 0.7468], ["B", 0.8601, 0.849, 0.9614], ["Al", 0.8978, 0.413, 0.6406], ["O", 0.955, 0.5422, 0.9611], ["B", 0.7203, 0.5547, 0.7208], ["Al", 0.9732, 0.2565, 0.9409], ["O", 0.7218, 0.0356, 0.7441]]}, "definitions": "The barrier for holes is the channel's valence edge less the insulator's, and that for electrons is the insulator's conduction edge less the channel's. By our own rule, the glass's valence edge passes over one filled level for every 20 anions, which in oxides usually puts it 0.2 to 0.7 eV under the highest, and with nitrogen can put it further. Its conduction edge passes over up to as many empty levels that are spread over fewer than ten atoms.", "run_times": ["r²SCAN and HSE06 on the channel's crystal (4 atoms): 11 s on 16 vCPUs (Intel Xeon).", "melt, quench and vibrations of the glass with PET-MAD, 6 runs (125 atoms): 2,327 to 3,425 s each on 4 vCPUs (AMD EPYC).", "r²SCAN relaxation of the glass in the DFT code, 6 runs (125 atoms): 206 to 721 s each on 16 vCPUs (AMD EPYC, Intel Xeon).", "levels of the glass in the DFT code, once with HSE06 and twice with dielectric-dependent PBE0, 6 runs (125 atoms): 221 to 334 s each on 16 vCPUs (AMD EPYC).", "melt and quench of the insulator on the channel with PET-MAD, 10 runs (312 atoms): 1,132 to 2,478 s each on 16 vCPUs (AMD EPYC, Intel Xeon).", "r²SCAN relaxation of the stack in the DFT code, 10 runs (402 atoms): 334 to 1,125 s each on 16 vCPUs (AMD EPYC, Intel Xeon)."]}